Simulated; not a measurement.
{"formula": "MnRhTiO6", "space_group": "P-31c", "property": "plasma frequency and Fermi velocity", "method": {"name": "r²SCAN+U (U = 1.7 eV on Mn and 1.4 eV on Ti)", "program": "The DFT code and BoltzTraP2 26.3.1", "known_error": "In our tests on 28 metals, its plasma frequencies missed the measured ones by 13% in the median and were mostly too high, most of all in the magnets Fe and FeSn, at 1.7 and 2.6 times the measured."}, "notes": ["BoltzTraP2 interpolated the bands from 390 irreducible k-points. The sums over the Fermi surface are at 300 K, without spin–orbit coupling. The plasma frequency is Drude's, unscreened. All electrons are taken to have one mean free path λ, which isn't calculated. Correlations that make electrons heavier are left out.", "These figures depend on the U, and this method can leave a real Mott insulator metallic.", "These are the figures of the magnetic order that is given, and can change much with that order.", "The remaining notes are on the crystal's structure and ground state.", "r²SCAN+U can choose the wrong magnetic order, or give one to a crystal that really has none."], "caution": "Some of these results are doubtful; see the notes after them.", "values": {"plasma_frequency_eV": 0.95, "rms_fermi_velocity_1e5_m_per_s": 1.59, "resistivity_times_mean_free_path_1e-16_ohm_m2": 89.1, "lowest_plasma_frequency_eV": 0.92, "highest_plasma_frequency_eV": 0.97, "resistivity_times_mean_free_path_along_best_axis_1e-16_ohm_m2": 84.3, "resistivity_times_mean_free_path_along_worst_axis_1e-16_ohm_m2": 100, "spin_polarisation_of_current_percent": 100}, "structure": {"cell": {"a": 4.877, "c": 8.576}, "sites": [["Mn", "2b", 0, 0, 0], ["Rh", "2c", "1/3", "2/3", 0.25], ["Ti", "2d", "2/3", "1/3", 0.25], ["O", "12i", 0.0061, 0.3316, 0.6232]], "relaxed_in": "r²SCAN+U (U = 1.7 eV on Mn and 1.4 eV on Ti)", "starting_structure": "a calculated one from the Alexandria database"}, "ground_state": {"method": "r²SCAN+U", "program": "dft", "energy_above_hull_meV_per_atom": 128, "magnetic_order": "ferrimagnetic"}, "notes_on_the_results": {"notes": ["The plasma frequency is 0.97 eV in the ab plane and 0.92 along c, with a root mean square of 0.95.", "The resistivity times λ is 84.3 × 10⁻¹⁶ Ω m² in the ab plane and 100 along c, with a harmonic mean of 89.1.", "The mean plasma frequency is 0.95 eV for the majority spin and 0.00 eV for the minority spin, which add in squares. In these sums the two spins have 0.14 and 0.00 states per eV and atom. With one relaxation time, the current's spin polarisation is 100%, in favour of the majority spin.", "In this method it has few carriers, whose number rests on a slight overlap of the bands, so these figures are only rough.", "The remaining notes are on the crystal's structure and ground state.", "The crystal comes out as a metal with its U, which suits insulators: a U favours moments, and an order of charges or orbitals that would open a gap can be missed.", "The ground state leaves out spin–orbit coupling, which is strong on Rh, and can change or remove the moments, and with them the order and any gap."]}, "run_times": {"this_property": ["r²SCAN+U single point with band energies, 5 runs (18 atoms, 600 k-points, spin-polarised): from 28 s (bands at 72 k-points) to 90 s (bands at 390 k-points) on 16 vCPUs (Intel Xeon), summing to 5.3 min.", "BoltzTraP2, band interpolation and Boltzmann transport, 3 runs (18 atoms, 8 bands): from 4 s (72 irreducible k-points) to 5 s (168 irreducible k-points) on 4 vCPUs (AMD EPYC), summing to 13 s.", "Together these used 85 vCPU-minutes."]}}